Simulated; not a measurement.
{"formula": "CaAl2", "space_group": "Fd-3m", "property": "the elastic constants, and the bulk, shear and Young's moduli", "method": {"name": "small strains, starting from the crystal as relaxed in vdW-DF3-opt2", "program": "VASP 6.6.1", "run_in": "vdW-DF3-opt2", "as_run": ["VASP strained the relaxed crystal, in vdW-DF3-opt2."], "in_general": "The cell is strained slightly along each independent direction, its atoms are relaxed, and the elastic constants are read from the stresses, in the ground state's own method and magnetic order. The moduli are Hill's means for a dense polycrystal at 0 K. They say how a perfect crystal gives at first, and nothing of when it yields or breaks. Our DFT code, VASP or ABINIT gives the forces and stresses, and our own scripts fit the constants to them. Outside our DFT code they also relax the atoms, and they correct VASP's stress for its cutoff."}, "notes": ["VASP strained the relaxed crystal, in vdW-DF3-opt2."], "values": {"bulk_modulus_in_GPa": 59, "shear_modulus_in_GPa": 42, "Young's_modulus_in_GPa": 103}, "structure": {"origin_choice": 2, "cell": {"a": 7.947}, "sites": [["Ca", "8a", 0.125, 0.125, 0.125], ["Al", "16d", 0.5, 0.5, 0.5]], "relaxed_in": "vdW-DF3-opt2", "starting_structure": "a measured one from the Crystallography Open Database"}, "notes_on_the_results": {"notes": ["Elastic constants in GPa (atoms relaxed under strains of about 2%): C₁₁ = 117, C₁₂ = 30.2, C₄₄ = 41.7.", "A polycrystal, by Hill's mean: bulk modulus 59.2 GPa, shear modulus 42.5 GPa, Young's modulus 103 GPa, Poisson's ratio 0.21."]}, "run_times": {"this_calculation": ["The learned potential PET-OMat, finite-difference Hessian to precondition DFT's relaxation, 2 runs (6 atoms): 9 to 10 s each on 4 vCPUs (AMD EPYC).", "VASP, vdW-DF3-opt2 relaxation in a fixed cell for the elastic constants, 2 runs (6 atoms, 12×12×12 k-mesh, 2 steps): 2.4 min each on 16 vCPUs (AMD EPYC).", "Together these used 77 vCPU-minutes."]}}